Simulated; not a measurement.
{"formula": "Ba2LuWO6", "space_group": "R-3m", "property": "effective masses", "method": {"name": "r²SCAN+U without spin–orbit coupling or phonons, as the bare bands' conductivity masses, averaged over each edge's carriers at 300 K", "program": "The DFT code and BoltzTraP2 26.3.1"}, "notes": ["A carrier's mass is the harmonic mean over directions.", "The distance to the next band is the least at one k-point, among the states within 0.1 eV of the edge.", "The masses are averaged over magnetic domains.", "Spin–orbit coupling on its heavy atoms can change the masses markedly.", "r²SCAN puts lutetium's filled 4f level too high, so it may form the valence top here or mix into it, where a real crystal's doesn't.", "The moments are held in their order, which a real crystal may have lost at 300 K. Another order, even of nearly the same energy, can halve or double a heavy mass.", "These masses can depend strongly on the U, and with the same U two codes differed by a quarter in one of our tests. Real carriers in such a crystal may hop as small polarons, which are left out.", "The remaining notes are on the crystal's structure and ground state.", "The gap in r²SCAN+U may be too narrow, but a U on Mo or W can also open a gap in a crystal that is really a metal.", "The magnetic orders were compared without spin–orbit coupling, which is strong on W, and can change which is lowest.", "r²SCAN+U can choose the wrong magnetic order, or give one to a crystal that really has none.", "A U can give moments to a compound with one d electron that really has none, as it does the metal SrVO₃, and VO₂, whose ions really pair.", "With a U, an order of the d orbitals can distort a crystal far more than it really does."], "caution": "Some of these results are doubtful; see the notes after them.", "structure": {"cell": {"a": 5.942, "c": 14.274}, "sites": [["Ba", "6c", 0, 0, 0.2511], ["Lu", "3a", 0, 0, 0], ["W", "3b", 0, 0, 0.5], ["O", "18h", 0.1596, 0.8404, 0.5777]], "relaxed_in": "r²SCAN+U (U = 3 eV on W)", "starting_structure": "a calculated one, made by putting other elements into a structure from the Materials Project or the Crystallography Open Database and relaxing it with the learned potential PET-OMat"}, "values": {"electron_mass_mₑ": 0.94, "electron_masses_by_direction_mₑ": {"in the ab plane": 0.97, "along c": 0.89}, "electron_density_of_states_mass_mₑ": 1.5, "effective_density_of_conduction_states_at_300_K_per_cm3": 4.7e+19, "distance_to_the_next_conduction_band_of_its_spin_eV": 0.0, "hole_mass_mₑ": 3.2, "hole_masses_by_direction_mₑ": {"in the ab plane": 3.7, "along c": 2.5}, "hole_density_of_states_mass_mₑ": 6.0, "effective_density_of_valence_states_at_300_K_per_cm3": 3.7e+20, "distance_to_the_next_valence_band_of_its_spin_eV": 2.46}, "ground_state": {"method": "r²SCAN+U", "program": "dft", "energy_above_hull_meV_per_atom": 6, "magnetic_order": "antiferromagnetic"}, "notes_on_the_results": {"notes": ["Two bands of one spin meet at the conduction bottom, to within 5 meV.", "The magnetic cell is twice as large as the crystal's primitive cell. That folds the bands, so the next band can be the same one, brought from another wavevector.", "The remaining notes are on the crystal's structure and ground state.", "The crystal's relaxation began in space group I4/mmm with 10 atoms in the primitive cell, and didn't keep that symmetry.", "The lowest calculated mixture of competing phases rests on the fitted energy of W, with which that metal's compounds are usually off by 0.1 eV for each of its atoms, and seldom by over 0.3. Alloys and other metal-rich compounds of W are left out in r²SCAN+U, and one of them might lower the mixture."], "on_the_method": {"known_error": "We have no test on magnets or on bands as narrow as its holes', whose masses depend strongly on the functional and the U, and whose real carriers often hop as small polarons."}}, "run_times": {"this_property": ["r²SCAN+U single point with band energies, 7 runs (20 atoms, 147 k-points, spin-polarised): from 11 s (bands at 1 k-point) to 2.5 min (bands at 320 k-points) on 16 vCPUs, summing to 6.5 min.", "BoltzTraP2, band interpolation and Boltzmann transport (20 atoms, 6 bands, 618 irreducible k-points): 21 s on 4 vCPUs (AMD EPYC).", "Together these used 1.7 vCPU-hours."]}}